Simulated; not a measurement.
{"fragment": "MoO2", "formula": "MoO2", "face": "β-Mo₂N(001)", "about": "Part of a network of reactions for the thermal atomic layer deposition of Mo2N on itself. The slab was cut from the crystal at rev-vdW-DF2's lattice (a = 4.244, c = 7.987 Å), and is 10.3 Å thick, with its lowest 67% of atoms held and Mo and N outermost. In rev-vdW-DF2 it had the lowest surface energy of 12 endings with the film's own formula, of 8 low-index faces that aren't polar, each in its smallest cell. In rev-vdW-DF2's tests of this slab with Cl, CO and an adatom, a finer k-mesh than the energies' moved an energy of adsorption by up to 0.03 eV (1.3%), a wider cell (where the site was the same) by 0.01 eV (0.4%), and more held layers by 0.01 eV (0.6%), where the percentages are of those energies' mean size. In rev-vdW-DF2 3.5% of the bulk crystal's phonon modes are imaginary, down to 125i cm⁻¹, so it may distort, though this slab didn't. By that functional's static energies this ending would take up more N wherever the film is stable, so a lone fragment here binds to a face that would probably be partly covered. Vibrations are taken on a rigid slab, so by the reduced mass the stretch of a bond to one of its N, other than H's, can be a quarter or more too low. The film is taken to be this form of the crystal, though it may grow in another, or be amorphous.", "method": "Plane-wave PAW DFT. rev-vdW-DF2 made the structures and vibrations, from starts that learned potentials proposed, and r²SCAN+rVV10, optB88-vdW and RPBE are single points on those structures. optB88-vdW is close kin to rev-vdW-DF2, so their agreement shows little, and RPBE has no dispersion, so it binds large fragments too weakly. A star marks what is adsorbed. Each fragment is alone in its cell on a clean face, where a film that grows is crowded and rough. Energies are electronic, with no zero-point energy unless they say so. The slab is Mo72N36, with its lowest 72 atoms held, in a cell of 1.08 nm² by 25 Å, with a dipole correction. Its k-mesh is 2×2 shifted for structures and 3×3 shifted for energies, which are extrapolated from a Gaussian smearing of 0.2 eV. Each energy had a search for lower electronic states. rev-vdW-DF2's also tested for a magnet, and the other methods have spin only where it found one. Free molecules and solids were relaxed in rev-vdW-DF2 too, in cells and meshes of their own, and each method has one cutoff for them and the slab. Atoms count as bonded within 1.22 times the sum of their covalent radii plus 0.1 Å, and hollows of different stacking aren't told apart. Wavenumbers are with the slab held still, so by the reduced mass the stretch of a bond to one of its atoms is too low, by up to about half where that atom is much the lighter.", "search": "The learned potential PET-MAD relaxed 112 starts, which were made by docking it at random sites. It then tried 64 changes to the lowest. Another learned potential relaxed 144 more starts. DFT relaxed 2 of the proposed structures.", "known_errors": ["Against 9 binding energies of H, O and small molecules on Ru, Rh and Ir, derived from measurements, the mean absolute error was 0.33 eV (29% of the mean size) in rev-vdW-DF2, 0.49 (43%) in r²SCAN+rVV10, 0.33 (29%) in optB88-vdW and 0.29 (25%) in RPBE. In rev-vdW-DF2, all of them were too strong. RPBE's error is mostly that of NH₃ and two alkanes, which it binds too weakly or not at all. In rev-vdW-DF2, 7 differences between them of over 0.2 eV (0.61 on average) were 25% off, and 100% had the right sign. So rev-vdW-DF2 missed our pass mark (0.2 eV and 25%, with differences under 50% off and 85% right in sign). Trends between faces are barely tested. No measured case had a halogen, a precursor or a large ligand, or was on Mo or a compound.", "In all 26 whole reactions that were checked against tabulated enthalpies (of metal halides, carbonyls and RuO₄), all four methods put the way from the gaseous precursor to the film too far uphill, by a mean 1.6 to 1.9 eV a molecule (47% to 57% of the mean size). Their spread doesn't show this error, and how it's shared among the steps is unknown.", "A random 75 early fragments were searched again, about three times as hard and from another seed. In rev-vdW-DF2 that found a state over 0.1 eV lower (3% of a mean formation energy) in 6 of them, by at most 0.8 eV. The larger ones among them had had about 50 to 65 starts on PET-MAD, where later ones have 112."], "adsorption_energy_eV": {"reaction": "MoO2(g) → MoO2*", "unpaired_electrons_in_the_gas": 2, "rev-vdW-DF2": -6.32, "r²SCAN+rVV10": -6.55, "optB88-vdW": -6.26, "RPBE": -4.95, "range": "1.60 eV, 27% of their mean size (0.29 eV without RPBE)", "signs": "agree"}, "formation_energy_eV": {"reaction": "Mo(solid) + 2 H2O(g) → MoO2* + 2 H2(g)", "rev-vdW-DF2": -2.05, "r²SCAN+rVV10": -2.11, "optB88-vdW": -2.28, "RPBE": -1.37, "range": "0.91 eV, 47% of their mean size (0.23 eV without RPBE)", "signs": "agree"}, "desorption": {"about": "Whole, by detailed balance with an ideal gas, assuming that every collision sticks with no barrier, on 15 sites a nm². It may react sooner. The adsorbate's atoms vibrate harmonically on a rigid slab, with imaginary modes and those under 50 cm⁻¹ raised to that, which understates the entropy of what is loosely bound.", "°C": [200, 300, 400], "rev-vdW-DF2_zero_point_change_on_adsorbing_eV": 0.05, "free_energy_of_adsorption_at_10_Pa_eV": {"rev-vdW-DF2": [-4.85, -4.56, -4.27], "r²SCAN+rVV10": [-5.08, -4.79, -4.5], "optB88-vdW": [-4.79, -4.49, -4.2], "RPBE": [-3.48, -3.19, -2.9]}, "log10_rate_constant_per_s": {"rev-vdW-DF2": [-47.8, -36.3, -28.2], "r²SCAN+rVV10": [-50.3, -38.3, -29.9], "optB88-vdW": [-47.1, -35.7, -27.7], "RPBE": [-33.3, -24.2, -17.9], "range": [17.0, 14.1, 12.0], "range_without_RPBE": [3.2, 2.6, 2.2]}}, "in_rev-vdW-DF2": {"bonded": "Mo to 4 Mo; O to 1 Mo (×2)", "bonds_to_the_slab_Å": {"Mo1–Mo(s)": [2.63, 2.63, 2.71, 2.71], "O2–Mo(s)": [2.02], "O3–Mo(s)": [2.02]}, "own_bonds_Å": {"Mo1–O2": 1.87, "Mo1–O3": 1.87}, "bader_charge_e": -1.0, "bader_charges_e": {"Mo1": 1.0, "O2": -1.0, "O3": -1.0}, "work_function_eV": {"clean": 4.15, "with_it": 4.54}, "d_band_centre_of_the_bonded_atoms_when_clean_eV": -0.3, "largest_move_of_a_slab_atom_Å": 0.12, "wavenumbers_cm-1": "118 152 208 220 247 359 385 668 703", "poses_and_their_eV_above_it_on_the_structures_mesh": [["Mo to 4 Mo; O to 1 Mo (×2)", 0.0], ["Mo to 4 Mo; O to 1 Mo (×2)", 0.2]], "structure_Å": "Mo1 0.00 0.00 1.46; O2 -1.31 -1.30 1.78; O3 1.31 1.30 1.78; Mo(s) -1.51 -1.50 -0.22; Mo(s) 1.51 1.50 -0.22; Mo(s) -1.42 1.43 -0.23; Mo(s) 1.42 -1.43 -0.23"}, "run_times": ["a search for a fragment's poses with the learned potential PET-MAD (111 atoms): 895 s on 16 vCPUs (Intel Xeon).", "relaxations with a learned potential, and not DFT (111 atoms): 22 s on one shared H100.", "rev-vdW-DF2 relaxation of a slab, 3 runs (108 to 111 atoms): 56 to 511 s each on 16 vCPUs (AMD EPYC, Intel Xeon).", "rev-vdW-DF2 single point on a slab, with a search for lower electronic states, 3 runs (108 to 111 atoms): 35 to 473 s each on 16 vCPUs (AMD EPYC, Intel Xeon).", "r²SCAN+rVV10 single point on a slab, with a search for lower electronic states, 2 runs (108 to 111 atoms): 332 to 639 s each on 16 vCPUs (Intel Xeon).", "optB88-vdW single point on a slab, with a search for lower electronic states, 2 runs (108 to 111 atoms): 231 to 247 s each on 16 vCPUs (Intel Xeon).", "RPBE single point on a slab, with a search for lower electronic states, 2 runs (108 to 111 atoms): 57 to 180 s each on 16 vCPUs (AMD EPYC, Intel Xeon).", "rev-vdW-DF2 force constants of an adsorbate by finite differences in the DFT code (111 atoms): 1,025 s on 16 vCPUs (Intel Xeon)."]}